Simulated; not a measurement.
{"formula": "Sr2Ag4ZnIn3", "space_group": "P-4m2", "property": "plasma frequency and Fermi velocity", "method": {"name": "r²SCAN", "program": "The DFT code and BoltzTraP2 26.3.1", "known_error": "In our tests on 28 metals, its plasma frequencies missed the measured ones by 13% in the median and were mostly too high, most of all in the magnets Fe and FeSn, at 1.7 and 2.6 times the measured."}, "notes": ["BoltzTraP2 interpolated the bands from 3570 irreducible k-points. The sums over the Fermi surface are at 300 K, without spin–orbit coupling. The plasma frequency is Drude's, unscreened. All electrons are taken to have one mean free path λ, which isn't calculated. Correlations that make electrons heavier are left out."], "values": {"plasma_frequency_eV": 5.22, "rms_fermi_velocity_1e5_m_per_s": 6.84, "resistivity_times_mean_free_path_1e-16_ohm_m2": 13.3, "lowest_plasma_frequency_eV": 4.34, "highest_plasma_frequency_eV": 5.61, "resistivity_times_mean_free_path_along_best_axis_1e-16_ohm_m2": 11.2, "resistivity_times_mean_free_path_along_worst_axis_1e-16_ohm_m2": 21.2}, "structure": {"cell": {"a": 4.653, "c": 11.375}, "sites": [["Sr", "2g", 0, 0.5, 0.2528], ["Ag", "1a", 0, 0, 0], ["Ag", "1b", 0.5, 0.5, 0], ["Ag", "2g", 0, 0.5, 0.6262], ["Zn", "1c", 0.5, 0.5, 0.5], ["In", "1d", 0, 0, 0.5], ["In", "2g", 0, 0.5, 0.8668]], "relaxed_in": "r²SCAN", "starting_structure": "a calculated one from the Alexandria database"}, "ground_state": {"method": "r²SCAN", "program": "dft", "energy_above_hull_meV_per_atom": 68, "magnetic_order": "none"}, "notes_on_the_results": {"notes": ["The plasma frequency is 5.61 eV in the ab plane and 4.34 along c, with a root mean square of 5.22. On their own k-mesh, these sums have 0.55 states per eV and atom at the Fermi level.", "The resistivity times λ is 11.2 × 10⁻¹⁶ Ω m² in the ab plane and 21.2 along c, with a harmonic mean of 13.3."]}, "run_times": {"this_property": ["r²SCAN single point with band energies (10 atoms, 196 k-points, bands at 40 k-points): 30 s on 4 vCPUs (Intel Xeon).", "r²SCAN single point with band energies, 14 runs (10 atoms, 196 k-points): from 14 s (bands at 92 k-points) to 53 s (bands at 892 k-points) on 16 vCPUs, summing to 8.2 min.", "BoltzTraP2, band interpolation and Boltzmann transport, 5 runs (10 atoms, 10 bands): from 5 s (40 irreducible k-points) to 21 s (1,350 irreducible k-points) on 4 vCPUs (AMD EPYC), summing to 56 s.", "BoltzTraP2, band interpolation and Boltzmann transport (10 atoms, 10 bands, 3,570 irreducible k-points): 72 s on 32 vCPUs (AMD EPYC).", "Together these used 2.9 vCPU-hours."]}}